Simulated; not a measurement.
{"formula": "Sr3NiScO6", "space_group": "C2/c", "property": "relaxed structure and formation energy", "method": {"name": "r²SCAN+U (U = 2.4 eV on Ni)", "program": "dft", "known_error": "On oxides and halides with a U in our tests, it missed measured formation enthalpies by 0.03 eV per atom and volumes by 1% on average. Its competing phases and elements may have used any of our builds. Put on one zero, their energies agreed within 0.13 meV per atom in nine of ten, but about one magnetic run in fifty ended in another state."}, "notes": ["A learned potential took the relaxation's first steps, and DFT finished it. No distortion of lower symmetry was looked for, except any that an order of spins or orbitals brings, so the crystal may be unstable against one.", "The hull is built from a list of measured and predicted phases of these elements, in the same method. Most of those were relaxed by a learned potential and then loosely by DFT, which in a few left the potential's cell as it was.", "The energies of the metals with a U, and of O₂, F₂ and Cl₂, each have a shift that is fitted to measured formation enthalpies.", "A label such as Sr1 counts that element's sites, in the structure's order.", "In our tests on oxides, the gap in r²SCAN with a U missed measured ones by 0.5 eV on average, and was about as often too wide as too narrow.", "r²SCAN+U can choose the wrong magnetic order, or give one to a crystal that really has none.", "With a U, an order of the d orbitals can distort a crystal far more than it really does."], "caution": "Some of these results are doubtful; see the notes after them.", "values": {"formation_energy_eV_per_atom": -2.869, "energy_above_hull_meV_per_atom": 0, "band_gap_eV": 0.8, "gap_is_direct": false, "least_direct_gap_eV": 0.92, "density_g_per_cm3": 5.27, "volume_Å3_per_atom": 13.26, "magnetic_order": "ferromagnetic", "kind_of_order_is_decided_in_this_method": true, "net_moment_μB_per_formula_unit": 1.0, "dimensions_of_bonding": 3, "is_polar": false, "nearest_neighbours_Å": {"Ni–O": 1.91, "Sc–O": 2.09, "Sr–O": 2.45}, "neighbours": {"Sr1 and Sr2": "8 O at 2.45 to 2.70 Å", "Ni": "6 O (2 at 1.91, 2 at 1.96 and 2 at 2.13 Å) [NiO₆ octahedron, uneven bonds, angles 85 to 95°]", "Sc": "6 O (2 at 2.09, 2 at 2.13 and 2 at 2.19 Å) [ScO₆ trigonal prism]", "O1, O2 and O3": "1 Ni at 1.91 to 2.13 Å, 1 Sc at 2.09 to 2.19 Å (Ni–O–Sc 80 to 83°) and 4 Sr at 2.45 to 2.70 Å"}, "shortest_distances_of_other_pairs_Å": {"Ni–Sc": 2.71, "Sr–Ni": 3.16, "Sr–Sr": 3.49, "Sr–Sc": 3.5}, "lowest_mixture_of_other_formulas": [{"formula": "Sr3Ni2O6", "space_group": "R-3c", "share_of_atoms": 0.5, "formation_energy_eV_per_atom": -2.205, "structure_is_by_analogy": true}, {"formula": "SrSc2O4", "space_group": "Pnma", "share_of_atoms": 0.318, "formation_energy_eV_per_atom": -3.732, "structure_is_from": "the Materials Project"}, {"formula": "SrO", "space_group": "Fm-3m", "share_of_atoms": 0.182, "formation_energy_eV_per_atom": -3.05, "structure_is_from": "the Materials Project"}], "energy_above_that_mixture_meV_per_atom": -24}, "structure": {"cell": {"a": 8.934, "b": 9.643, "c": 6.787, "beta": 93.99}, "sites": [["Sr", "4e", 0, 0.119, 0.25], ["Sr", "8f", 0.1866, 0.4333, 0.3796], ["Ni", "4c", 0.25, 0.25, 0], ["Sc", "4e", 0, 0.7458, 0.25], ["O", "8f", 0.0664, 0.3448, 0.0384], ["O", "8f", 0.1221, 0.0944, 0.9077], ["O", "8f", 0.2169, 0.3211, 0.7038]], "relaxed_in": "r²SCAN+U (U = 2.4 eV on Ni)", "before_relaxation": {"source": "a calculated one from the Materials Project", "space_group": "R-3c", "cell": {"a": 9.757, "c": 10.95}, "sites": [["Sr", "18e", 0.3709, 0, 0.25], ["Ni", "6b", 0, 0, 0], ["Sc", "6a", 0, 0, 0.25], ["O", "36f", 0.022, 0.1724, 0.3828]]}}, "notes_on_the_results": {"notes": ["The crystal's relaxation began in space group R-3c with 22 atoms in the primitive cell, and didn't keep that symmetry.", "Through its 8 O, each Sr shares faces with 4 Sr and 2 Ni, edges with 4 Sr and 3 Sc, and corners with 4 Sr, 2 Ni and 2 Sc. Through its 6 O, Ni shares faces with 6 Sr and 2 Sc, and corners with 6 Sr. Through its 6 O, Sc shares faces with 2 Ni, edges with 9 Sr, and corners with 6 Sr.", "The formation energy is relative to fcc Sr (ferromagnetic in r²SCAN, unlike the real metal; the moments lower that metal by about 8 meV per Sr atom), Ni's fitted energy, hcp Sc (ferromagnetic in r²SCAN, unlike the real metal; the moments lower that metal by about 40 meV per Sc atom) and O₂'s fitted energy.", "Another structure of this formula, one from the Materials Project in space group R-3c, lies 14 meV per atom above the crystal.", "Occupations of the d shells' natural orbitals, out of 1 for each spin, with U = 2.4 eV on Ni: Ni, majority 1.00 × 2, 0.99 × 2, 0.62 and minority 1.00 × 2, 0.99, 0.37, 0.27.", "The electrons with a U may settle in several states, and this is the lowest that a search found in this cell. The orbitals with a U have less symmetry than the starting structure, and the atoms were free to follow.", "The band gap is indirect, from a point near k = (0.77, 0, −0.53) to the zone-boundary point k = (0, 0, 0.5). Both edges of the gap belong to the majority spin. The least direct gap within one spin lies at a point near k = (0.17, 0, −0.49). Here k is in the reciprocal axes of the conventional cell."]}, "run_times": {"relaxation_and_ground_state": ["r²SCAN+U single point, 11 runs (22 atoms): from 12 s (108 k-points, light settings) to 46 s (54 k-points, spin-polarised) on 4 vCPUs (AMD EPYC), summing to 5.1 min.", "r²SCAN+U single point, 37 runs (spin-polarised): from 9 s (22 atoms, 108 k-points, light settings) to 4.7 min (88 atoms, 128 k-points) on 16 vCPUs, summing to 29 min.", "r²SCAN+U search for the lowest filling of the orbitals, 3 runs (spin-polarised, light settings): from 33 s (22 atoms, 12 k-points) to 2.5 min (22 atoms, 3×3×3 k-mesh) on 4 vCPUs (AMD EPYC), summing to 3.6 min.", "r²SCAN+U relaxation, 4 runs (spin-polarised): from 19 s (22 atoms, 128 k-points, 5 steps) to 2.1 min (44 atoms, 72 k-points, 12 steps) on 16 vCPUs (AMD EPYC), summing to 3.4 min.", "r²SCAN+U single point, 3 runs (44 atoms, spin-polarised, light settings): from 34 s (4×4×4 k-mesh) to 43 s (54 k-points) on 16 vCPUs (AMD EPYC), summing to 1.9 min.", "r²SCAN+U single point with band energies, 3 runs (22 atoms, 144 k-points, spin-polarised): from 20 s (bands at 26 k-points) to 40 s (bands at 115 k-points) on 16 vCPUs (AMD EPYC), summing to 80 s.", "Together these used 10 vCPU-hours."]}}